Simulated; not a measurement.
{"formula": "DyS2", "space_group": "P4/nmm", "property": "relaxed structure and formation energy", "method": {"name": "r²SCAN", "program": "our DFT code", "known_error": "On compounds of trivalent lanthanides with 4f in the core in our tests, it missed measured volumes by 1.5% and five formation enthalpies by 0.1 eV per atom on average. Its competing phases and elements may have used any of our builds. Put on one zero, their energies agreed within 0.13 meV per atom in nine of ten, but about one magnetic run in fifty ended in another state."}, "notes": ["A learned potential took the relaxation's first steps, and DFT finished it. No distortion of lower symmetry was looked for, except any that an order of spins or orbitals brings, so the crystal may be unstable against one.", "The hull is built from a list of measured and predicted phases of these elements, in the same method. Most of those were relaxed by a learned potential and then loosely by DFT, which in a few left the potential's cell as it was.", "The states at the Fermi level are averaged over about 0.1 eV.", "A label such as S1 counts that element's sites, in the structure's order.", "The formation energy is relative to hcp Dy (taken without spin, though weak 5d moments would lower that metal by about 20 meV per atom in r²SCAN with 4f frozen) and orthorhombic S₈.", "A real form can lie above another if it is made at high pressure or temperature. DFT can also misrank two forms, as r²SCAN puts rutile above anatase, and hcp Co above bcc.", "Dy is calculated as trivalent, with its 4f electrons held in the core, so their moment and levels are left out. Its PAW file is pslibrary's, regenerated with an added f projector that was set by agreement with VASP.", "Holding 4f in the core leaves false steps in formation energy from one lanthanide to the next. The energy above the hull mostly cancels these steps. A frozen 4f shell overstates the lanthanides' contraction."], "values": {"formation_energy_eV_per_atom": -1.936, "energy_above_hull_meV_per_atom": 79, "band_gap_eV": 0.0, "states_at_fermi_level_per_eV_per_atom": 0.13, "unenhanced_sommerfeld_coefficient_mJ_per_K2_per_mol_of_atoms": 0.3, "density_g_per_cm3": 6.4, "volume_Å3_per_atom": 19.61, "magnetic_order_without_4f_moments": "none", "dimensions_of_bonding": 3, "is_polar": false, "nearest_neighbours_Å": {"S–S": 2.73, "Dy–S": 2.83}, "neighbours": {"Dy": "9 S (4 at 2.83, 1 at 2.84 and 4 at 2.90 Å)", "S1": "4 S at 2.73 Å and 4 Dy at 2.90 Å", "S2": "5 Dy (4 at 2.83 and 1 at 2.84 Å)"}, "shortest_distances_of_other_pairs_Å": {"Dy–Dy": 3.85}, "lowest_mixture_of_other_formulas": [{"formula": "Dy6S11", "space_group": "P1", "share_of_atoms": 0.944, "formation_energy_eV_per_atom": -2.134, "structure_is_by_analogy": true}, {"formula": "S", "share_of_atoms": 0.056}], "energy_above_that_mixture_meV_per_atom": 79}, "measured": ["Measured on DyS2 (tetragonal): density 6.48 g/cm³."], "structure": {"origin_choice": 2, "cell": {"a": 3.855, "c": 7.919}, "sites": [["Dy", "2c", 0.25, 0.25, 0.2733], ["S", "2a", 0.75, 0.25, 0], ["S", "2c", 0.25, 0.25, 0.6321]], "relaxed_in": "r²SCAN", "before_relaxation": {"source": "a calculated one from the Materials Project", "space_group": "P4/nmm", "origin_choice": 2, "cell": {"a": 3.851, "c": 7.935}, "sites": [["Dy", "2c", 0.25, 0.25, 0.2734], ["S", "2a", 0.75, 0.25, 0], ["S", "2c", 0.25, 0.25, 0.6318]]}}, "notes_on_the_results": {"notes": ["Through its 9 S, Dy shares faces with 4 Dy, edges with 8 Dy, and corners with 4 Dy.", "Another structure of this formula, one built by analogy with a form of TbS₂, in space group P2_1/c, lies 70 meV per atom below the crystal. That structure has a formation energy of −2.005 eV per atom and 20.0 Å³ per atom, and is listed with 12 atoms in its primitive cell. On its own mesh of k-points, that structure's gap is 0.7 eV in r²SCAN (a full calculation, which looks between those k-points, may find it up to 1 eV narrower, or closed).", "The relaxed crystal is itself among the listed phases, one from the Materials Project, and the Materials Project or the COD lists a sample in its space group.", "No lower state came from starting with parallel spins."]}, "run_times": {"relaxation_and_ground_state": ["The learned potential PET-OMat, first guess at the structure, which DFT may not use (6 atoms): 8 s on 4 vCPUs (AMD EPYC).", "Our DFT code, r²SCAN single point, 5 runs (6 atoms): from 6 s (294 k-points, light settings) to 10 s (810 k-points) on 4 vCPUs (AMD EPYC), summing to 38 s.", "Our DFT code, r²SCAN relaxation (6 atoms, 384 k-points, 6 steps): 12 s on 4 vCPUs (AMD EPYC).", "Our DFT code, r²SCAN relaxation (6 atoms, 810 k-points, 4 steps): 8 s on 16 vCPUs (AMD EPYC).", "Our DFT code, r²SCAN single point with band energies (6 atoms, 384 k-points, bands at 175 k-points): 10 s on 4 vCPUs (AMD EPYC).", "Together these used 6.7 vCPU-minutes."]}}